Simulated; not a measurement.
{"formula": "Nb2CTeSe", "space_group": "P3m1", "property": "phonon-limited electrical resistivity", "method": {"name": "Harmonic phonons and their coupling to the electrons by linear response in r²SCAN, without spin–orbit coupling, and then the Boltzmann equation, whose result our own script scales to the converged plasma energy", "program": "dft", "known_error": "In our tests it gave 0.35 to 1.6 times the measured resistivities of 37 compounds, and typically 0.85 times."}, "notes": ["Te and Se are ordered here on sites with like surroundings, over which a real sample may mix them at random. The resistivity is the ordered model's. Scattering by disorder is left out, and can far outweigh the phonons', so the disordered alloy's may be many times higher.", "The mesh of phonons stands for a supercell 15 Å wide. The electrons' smearing of 0.4 eV, with which the phonons were calculated, can hide a weak charge-density wave. For the sums over the Fermi surface, the phonons and their coupling were interpolated onto a much denser mesh.", "The resistivity that is given without an axis is the inverse of the conductivity's mean over directions, the mean free path is a mean too, and the plasma energy a root mean square.", "In our tests on 20 superconductors, λ in r²SCAN was typically 1.5 times the value inferred from experiment."], "caution": "Some of these results are doubtful; see the notes after them.", "values": {"resistivity_300K_microohm_cm": 100, "resistivity_by_axis_300K_microohm_cm": {"a": 72, "c": 1400}, "resistivity_rise_300K_percent_per_K": 0.38, "resistivity_77K_microohm_cm": 14, "resistivity_of_8nm_wire_along_best_of_three_axes_300K_microohm_cm": 100, "current_weighted_mean_free_path_300K_nm": 5.9, "drude_lifetime_300K_fs": 13, "electronic_thermal_conductivity_by_wiedemann_franz_300K_W_per_m_K": 7.0, "plasma_energy_eV": 1.9, "plasma_energy_by_axis_eV": {"a": 2.3, "c": 0.52}, "root_mean_square_fermi_speed_1e6_m_per_s": 0.37, "states_of_both_spins_at_fermi_level_per_eV_per_atom": 0.19, "electron_phonon_coupling_lambda": 0.31, "transport_electron_phonon_coupling": 0.32, "phonon_energy_below_which_half_of_the_transport_coupling_lies_meV": 18, "phonon_energy_below_which_half_of_the_resistivity_at_77K_lies_meV": 17}, "structure": {"cell": {"a": 3.366, "c": 9.425}, "sites": [["Nb", "1a", 0, 0, 0], ["Nb", "1b", "1/3", "2/3", 0.2412], ["C", "1c", "2/3", "1/3", 0.1241], ["Te", "1a", 0, 0, 0.4612], ["Se", "1b", "1/3", "2/3", 0.8139]], "relaxed_in": "r²SCAN+rVV10", "starting_structure": "a calculated one from the Open Quantum Materials Database"}, "ground_state": {"method": "r²SCAN+rVV10", "program": "dft", "energy_above_hull_meV_per_atom": 0, "magnetic_order": "none"}, "notes_on_the_results": {"notes": ["The ground state is a semimetal, whose bands overlap by under 0.5 eV, so the values depend strongly on where the functional puts the bands' edges. Two such crystals that we compared with measurements got only about a third of their measured resistivities.", "The values aren't for the structure given, but for the one to which it relaxes again in r²SCAN without dispersion forces, where its volume is 3.3% larger and its cell's proportions change by 2%.", "In μΩ cm, the resistivity is 1207 times the transport coupling, λ_tr, over the square of the plasma energy in eV, times 0.93 for how fully 300 K excites the phonons, and times 1.01 for the rest: the current favours the states that scatter least, and the bands change within kT of the Fermi level. The rise with temperature and the value at 77 K are by Ziman's formula, which at 77 K lay 10 to 80% above the full Boltzmann equation in our tests.", "The wire is a square one along a, the best of three directions at right angles, whose walls scatter every electron diffusely. Wires in other directions may differ: in our two tests on cubic metals, they gave up to 7% more in NiAl, and about twice as much in ReO₃.", "The mean free path isn't scaled to the converged plasma energy, and its convergence with the mesh for the Fermi surface wasn't checked. With an eighth of the points on the mesh for the Fermi surface, the resistivity comes out 1% higher, and the wire's differs by under 1%. The full mesh's density of states is within 3% of the converged one. The phonons' own mesh wasn't refined. At q = (0, 0, 0.5) and q = (0.5, 0, 0.5) in the reciprocal axes of the cell that is given, where a distortion would double the primitive cell, the phonons are merely interpolated, so an instability there could be missed."]}, "run_times": {"this_property": ["r²SCAN single point (5 atoms, 144 k-points): 8 s on 4 vCPUs (Intel Xeon).", "r²SCAN relaxation (5 atoms, 484 k-points, 7 steps): 28 s on 4 vCPUs (Intel Xeon).", "r²SCAN relaxation (5 atoms, 900 k-points, 4 steps): 10 s on 16 vCPUs (Intel Xeon).", "r²SCAN DFPT electron–phonon coupling with its ground state, Boltzmann resistivity and Eliashberg equations (5 atoms, 288 k-points, 36-point q-mesh, 7,776-point fine k- and q-mesh): 22 min on 60 vCPUs (Intel Xeon).", "Together these used 22 vCPU-hours."]}}